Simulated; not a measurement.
{"formula": "La2MnZrS6", "space_group": "P2_1/c", "property": "band gap", "method": {"name": "HSE06, without phonons or spin–orbit coupling", "program": "dft", "known_error": "In our tests on eight chalcogenides of divalent manganese, HSE06 missed the measured gap by 0.3 eV on average, and was about 1 eV too narrow in the one oxide."}, "notes": ["Whether the gap is direct is judged in the zone of the magnetic cell, which is twice as large as the crystal's primitive cell and folds its bands.", "The remaining notes are on the crystal's structure and ground state.", "r²SCAN can choose the wrong magnetic order, or give one to a crystal that really has none."], "values": {"band_gap_eV": 2.25, "gap_type": "indirect", "least_direct_gap_eV": 2.45}, "structure": {"cell": {"a": 6.564, "b": 7.227, "c": 11.515, "beta": 123.81}, "sites": [["La", "4e", 0.2122, 0.0958, 0.7467], ["Mn", "2a", 0, 0, 0], ["Zr", "2d", 0.5, 0, 0.5], ["S", "4e", 0.1252, 0.1863, 0.4435], ["S", "4e", 0.2632, 0.6914, 0.4418], ["S", "4e", 0.3657, 0.0314, 0.2472]], "relaxed_in": "r²SCAN", "starting_structure": "a calculated one from the Alexandria database"}, "ground_state": {"method": "r²SCAN", "program": "dft", "energy_above_hull_meV_per_atom": 15, "band_gap_eV": 1.45, "magnetic_order": "antiferromagnetic"}, "run_times": {"this_property": ["HSE06 single point with band energies (40 atoms, 9 k-points, bands at 8 k-points, spin-polarised): 2.3 min on 32 vCPUs (AMD EPYC)."]}}